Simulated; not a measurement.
{"formula": "V4FeRu5", "space_group": "P4/mmm", "property": "orbital make-up of the electronic states", "method": {"name": "r²SCAN, with Löwdin's projections of the states", "program": "our DFT code", "known_error": "In our tests on 61 crystals, our DFT code and VASP agreed within 0.05 eV on a centre and 1 point on a share nine times in ten, but another choice of orbitals often changes a share by 10 to 60% of itself, and typically moves a centre by 0.1 eV, or by 0.3 for an early metal's d and 0.7 for a metal's p."}, "notes": ["Our DFT code projects the states on free atoms' orbitals, made orthogonal by Löwdin's method, and our own script averages over energy, so counts and shares are approximate.", "A shell's centre is the mean energy of the middle 80% of its filled states, over all its element's atoms, and its marks are the means around their 10% and 90% points. Its count includes its share of the bonds, so a formally empty shell has one too.", "Energies are from the Fermi level, and states are counted down to −12 eV, or −17 for V 3d. A shell may have gaps between its marks, so its centre is a mean and needn't be a level. Weight in a distant band can pull a mark far out, and the centre too.", "Densities of states are of both spins, and are converged to about 5%, except beside narrow peaks and in dips. Those at the Fermi level are averaged over about 0.1 eV, so beside a steep edge they take in its tail.", "The rest of the states lies in shells that aren't named, such as most elements' outer s, or in no orbital, as between the atoms. Most metals' empty p shells aren't projected on, so their neighbours' counts and shares take in part of that weight.", "The remaining notes are on the crystal's structure and ground state.", "r²SCAN puts the magnetic metals Cr, Fe and Co too low in energy beside many of their compounds, so one that has been made can seem unstable, most of all where that element is among its competing phases.", "r²SCAN can give a metal moments that are too large, or that the real one lacks, and can choose the wrong order."], "values": {"filled_shells": {"V 3d": {"electrons_per_atom": 3.8, "centre_eV": -2.79, "lower_mark_eV": -5.0, "upper_mark_eV": -0.4}, "Fe 3d": {"electrons_per_atom": 6.4, "centre_eV": -3.77, "lower_mark_eV": -5.6, "upper_mark_eV": -1.3}, "Ru 4d": {"electrons_per_atom": 7.3, "centre_eV": -3.44, "lower_mark_eV": -5.3, "upper_mark_eV": -1.5}}, "states_at_the_fermi_level_per_eV_per_atom": 0.89, "mean_states_per_eV_per_atom_in_ranges_from_the_fermi_level": {"−1.5 to 0 eV": 0.59, "−0.3 to 0 eV": 0.78, "0 to 0.3 eV": 1.0, "0 to 1.5 eV": 1.69}, "shares_at_the_fermi_level_percent": {"V 3d": 59, "Ru 4d": 26, "Fe 3d": 10, "the rest": 5}, "states_at_the_fermi_level_per_eV_per_atom_of_its_element": {"V 3d": 1.31, "Fe 3d": 0.85, "Ru 4d": 0.47}}, "structure": {"cell": {"a": 3, "c": 14.861}, "sites": [["V", "2g", 0, 0, 0.1945], ["V", "2g", 0, 0, 0.399], ["Fe", "1a", 0, 0, 0], ["Ru", "1d", 0.5, 0.5, 0.5], ["Ru", "2h", 0.5, 0.5, 0.1022], ["Ru", "2h", 0.5, 0.5, 0.3004]], "relaxed_in": "r²SCAN", "starting_structure": "a calculated one from the Alexandria database"}, "ground_state": {"method": "r²SCAN", "program": "our DFT code", "energy_above_hull_meV_per_atom": 8, "magnetic_order": "ferrimagnetic"}, "notes_on_the_results": {"notes": ["Within 1.5 eV of the Fermi level the density of states, per eV and atom and averaged over about 0.1 eV, is highest (2.13) at +1.10 eV. Within 1.5 eV of the Fermi level it is lowest (0.40) at −0.95 eV."]}, "run_times": {"this_property": ["Our DFT code, r²SCAN single point with density of states (10 atoms, 432 k-points, 2,420-point k-mesh for the density of states, spin-polarised): 42 s on 16 vCPUs (AMD EPYC)."]}}